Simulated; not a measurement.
{"property": "adsorption energy", "adsorbate": "W(NtBu)2(NMe2)2", "adsorbate_name": "bis(tert-butylimido)bis(dimethylamido)tungsten", "adsorbate_formula": "C12H30N4W", "surface": "bare Mo(110)", "series": ["Adsorption of compounds of W on bare Mo(110), changing the ligands", "Adsorption of W(NtBu)2(NMe2)2 on the close-packed faces of bare metals, changing the metal", "Adsorption of W(NtBu)2(NMe2)2 on the metals, nitrides and oxides that meet in selective deposition, changing the surface"], "definition": "The energy of the slab with one adsorbate, less those of the relaxed clean slab and the free adsorbate, so that a negative one means binding. It has no zero-point, thermal or spin–orbit term.", "method": "Plane-wave PAW DFT, with a dipole correction and Gaussian smearing of 0.2 eV, extrapolated to none. r²SCAN+rVV10 relaxed the slabs at a cutoff of 570 eV with a shifted 2×2 mesh, and their energies are single points with a shifted 3×3 mesh. rev-vdW-DF2 and vdW-DF2 each relaxed the lowest structure and its references again, with no search of its own (so a looser form may be lower in it) and with the slab scaled to its own lattice, at 510 eV (570 for vdW-DF2). The free adsorbate is in a box, at Γ with 0.01 eV of smearing, relaxed from a conformer that the learned potential OrbMol chose. The DFT code's cutoffs are the middle of a smooth edge, and its single points have its search for lower electronic states. The slab's runs have no spin, and that with the adsorbate was tested for a magnetic state.", "slab": "The slab was cut from the bulk crystal, with 4 atomic layers. The lowest 2 are held at the bulk's places. Its pattern was then repeated in a wider cell. Its cell has 88 Mo, and one adsorbate on one side, which is 0.65 per nm².", "search": "The learned potential PET-MAD with D3 and another learned potential proposed poses from 240 starts and 48 further moves. DFT took a few steps in 10 trials, and went on to relax 4. The search was for the whole molecule, and didn't look for its reactions, whose products may lie much lower. Starts were put in contact, so a barrier may lie between the gas and a structure here.", "known_errors": "Against 16 measured energies of NH₃ and small organic molecules on Cu, Ag, Au and Pt, r²SCAN+rVV10 failed our check. It missed them by 0.22 eV on average (31% of their mean), always binding too strongly, and changes between like cases by 0.22 eV (42%). The other methods' errors in the energies were 11% in rev-vdW-DF2, 34% in vdW-DF2 and 55% in RPBE (4 cases). None of those adsorbates had W. Against the RPA on its own structures, on Cu, Ru, Mo and TiN, r²SCAN+rVV10 bound molecules more strongly by 0.42 eV on average (44%, in 38 cases), and atoms and radicals by 0.45 eV (12%, in 17). rev-vdW-DF2 did so by 21% and 13%. In 70 random cases, two searches that were at least as thorough as this one differed by over 0.05 eV in five (by up to 1.2 eV, or about 50%), and in a sixth only one of them found a minimum with the molecule whole. So a lower structure is missed in a few per cent or more. In 25 cases, 1.3 to 2 times the area moved the energy by 0.02 eV on average (1%), and 0.19 at most. On ten metallic faces two more held layers moved CO's and O's energies by 0.06 eV on average (2%), and by 0.13 at most.", "doubts": ["Some of these results are doubtful; see the notes after them."], "adsorption_energy_eV": {"r²SCAN+rVV10": -4.71, "rev-vdW-DF2": -4.18, "vdW-DF2": null}, "why_null": {"vdW-DF2": "It didn't keep this form in that functional. It is split into C10H24N3W (bonded to the surface's Mo) and C2H6N (bonded to the surface's Mo). Within the adsorbate 1 W–N bond opened."}, "agreement": "The 2 functionals agree on the sign. They span 0.53 eV, or 11% of r²SCAN+rVV10's value.", "lower_product_from_another_start": {"about": "So in r²SCAN+rVV10 the whole adsorbate is at best metastable. The barrier to this wasn't calculated and may be high, and other products may lie lower.", "binding": "It is split into C10H24N3W (bonded to the surface's Mo) and C2H6N (bonded to the surface's Mo). Within the adsorbate 1 W–N bond opened.", "energy_from_the_same_zero_eV": {"r²SCAN+rVV10": -5.46, "rev-vdW-DF2": -4.83, "vdW-DF2": -3.0}}, "in_r²SCAN+rVV10": {"geometry": {"about": "A bond here is a distance within 0.4 Å of the sum of two covalent radii, or 0.3 Å with H.", "binding": "Its W is bonded to 1 Mo of the surface; 3 of its N are each bonded to 1 Mo of the surface.", "bonds_to_the_surface": {"adsorbate W (which had bonds to 4 N) to surface Mo": {"ang": [2.67], "bond_index_ICOBI": [0.76]}, "adsorbate N (which had bonds to 1 C and 1 W) to surface Mo": {"ang": [1.99, 1.99], "bond_index_ICOBI": [0.86, 0.79]}, "adsorbate N (which had bonds to 2 C and 1 W) to surface Mo": {"ang": [2.17], "bond_index_ICOBI": [0.5]}}, "height_of_its_lowest_N_over_the_outermost_Mo_ang": 2.13, "its_most_changed_bonds_free_and_adsorbed_ang": {"W–N": [[1.965, 2.47], [1.766, 2.0], [1.766, 1.964], [1.965, 1.988]], "C–N": [[1.436, 1.477], [1.437, 1.478], [1.451, 1.46], [1.45, 1.457]], "C–H": [[1.099, 1.12], [1.091, 1.11], [1.091, 1.108], [1.091, 1.108]]}, "largest_move_in_the_slab_but_for_H_ang": {"Mo": 0.32}, "shortest_distance_to_its_periodic_images_ang": 4.57}, "parts_of_the_energy_eV": {"straining_the_slab": 0.75, "straining_the_adsorbate": 6.68, "between_its_periodic_images_without_the_slab": -0.02, "joining_the_two_in_those_shapes": -12.12}, "rVV10's_term_within_the_whole_eV": -1.71, "bader_charges_e": {"net_on_the_adsorbate's_atoms": -1.37, "at_its_closest_bonds_before_and_after": {"adsorbate W (which had bonds to 4 N)": [2.5, 1.53], "adsorbate N (which had bonds to 1 C and 1 W)": [-1.24, -1.22], "adsorbate N (which had bonds to 2 C and 1 W)": [-1.22, -1.16], "surface Mo": [-0.06, 0.02]}}, "dipole_of_the_free_adsorbate_debye": 0.48, "work_function_clean_and_covered_eV": [4.75, 3.31], "d_band_centre_of_the_clean_site_from_the_fermi_level_eV": {"Mo": -0.2}, "other_relaxed_structures": [{"binding": "Its W is bonded to 2 Mo of the surface; 4 of its N are each bonded to 1 Mo of the surface.", "closest_bonds": ["adsorbate W (which had bonds to 4 N) to surface Mo, 2.65 Å", "adsorbate W (which had bonds to 4 N) to surface Mo, 2.65 Å"], "energy_from_the_same_zero_eV": -4.66}], "structure": {"about": "In Å, from the slab's nearest atom, with z along the outward normal.", "cell_ang": [[12.963, 0.0, 0.0], [-6.1, 11.862, 0.0], [0.0, 0.0, 31.0]], "adsorbate": ["W 1.28 1.51 1.96", "C 2.81 -1.78 2.99", "C 3.51 -0.42 2.90", "C 4.99 -0.68 2.63", "C 3.38 0.28 4.26", "N 2.88 0.38 1.84", "H 2.91 -2.33 2.04", "H 1.76 -1.64 3.21", "H 3.27 -2.40 3.76", "H 5.54 0.21 2.30", "H 5.49 -1.06 3.53", "H 5.14 -1.48 1.88", "H 2.34 0.54 4.45", "H 3.98 1.19 4.30", "H 3.71 -0.38 5.06", "C -0.77 -2.23 2.77", "C -0.86 -0.71 2.99", "C -2.33 -0.32 2.85", "C -0.42 -0.39 4.42", "N -0.05 0.02 1.99", "H -1.28 -2.49 1.82", "H 0.25 -2.60 2.75", "H -1.32 -2.76 3.55", "H -2.48 0.76 2.83", "H -2.78 -0.75 1.94", "H -2.92 -0.74 3.67", "H 0.62 -0.68 4.60", "H -1.04 -0.94 5.14", "H -0.51 0.68 4.63", "C -1.02 3.03 3.34", "N 0.37 2.61 3.35", "C 1.01 3.03 4.58", "H -1.10 4.12 3.36", "H -1.52 2.69 2.42", "H -1.57 2.63 4.21", "H 0.85 4.10 4.76", "H 2.08 2.84 4.55", "H 0.59 2.49 5.44", "C 4.30 3.11 2.58", "N 2.98 3.31 2.00", "C 2.54 4.63 2.43", "H 4.29 3.25 3.67", "H 5.03 3.86 2.19", "H 4.68 2.11 2.35", "H 2.67 4.77 3.51", "H 1.49 4.80 2.18", "H 3.17 5.44 1.98"], "nearest_atoms_of_the_slab": ["Mo 0.00 0.00 0.00", "Mo 2.77 0.42 -0.15", "Mo 2.98 3.13 -0.16", "Mo -2.68 -0.60 -0.30", "Mo 4.99 -1.72 -0.35", "Mo -0.40 -2.77 -0.28", "Mo 3.44 5.88 -0.30", "Mo 2.28 -2.25 -0.33", "Mo 5.73 3.72 -0.30", "Mo 0.40 2.62 -0.30", "Mo 0.74 5.32 -0.34", "Mo 5.39 1.02 -0.35", "Mo -3.07 -3.32 -0.33", "Mo -2.28 2.10 -0.36", "Mo 7.66 -1.15 -0.35", "Mo -1.90 4.77 -0.33", "Mo 4.58 -4.39 -0.32", "Mo 1.91 -4.94 -0.30", "Mo -0.76 -5.46 -0.31", "Mo 8.01 1.55 -0.32", "Mo 7.26 -3.84 -0.32"]}}, "as_the_other_functionals_relaxed_it": {"rev-vdW-DF2": {"lattice_longer_by_percent": 0.1, "bond_from_its_W_to_Mo_ang": 2.68}}, "orbital_levels_from_the_vacuum_eV": {"about": "An empty level within 1.2 eV of the vacuum is left out.", "r²SCAN+rVV10": {"free_adsorbate": {"highest_filled": -4.67}}}, "notes_on_the_results": {"doubts": ["It counts as whole, but has 1 W–N bond stretched by over 18%, and so has gone part of the way to a reaction."]}, "runs_below": "They are those on the slab with its adsorbate, and any that ran out of memory. The references' had like inputs, and are left out with their warnings. The first steps were stopped after six on purpose, which the DFT code can call a failure.", "run_times": ["relaxations with a learned potential, and not DFT (135 atoms): 50 s on one shared H100.", "search for poses with the learned potential PET-MAD-S 1.6.0 and D3 (135 atoms): 2,103 s on 16 vCPUs (AMD EPYC).", "run in the DFT code that needed more memory, 9 runs: 105 to 898 s each on 8 vCPUs (AMD EPYC).", "r²SCAN+rVV10 first steps from several poses in the DFT code, 3 runs (135 atoms): 821 to 1,899 s each on 16 vCPUs (AMD EPYC).", "r²SCAN+rVV10 relaxation, 4 runs (135 atoms): 650 to 1,064 s each on 16 vCPUs (AMD EPYC, Intel Xeon).", "r²SCAN+rVV10 single point (135 atoms): 1,117 s on 32 vCPUs (AMD EPYC).", "r²SCAN+rVV10 single point, 2 runs (135 atoms): 409 to 796 s each on 16 vCPUs (AMD EPYC).", "rev-vdW-DF2 relaxation, 2 runs (135 atoms): 697 to 726 s each on 8 vCPUs (AMD EPYC, Intel Xeon).", "rev-vdW-DF2 single point, 2 runs (135 atoms): 165 to 170 s each on 16 vCPUs (AMD EPYC).", "vdW-DF2 relaxation, 2 runs (135 atoms): 918 to 1,914 s each on 16 vCPUs (AMD EPYC).", "vdW-DF2 single point, 2 runs (135 atoms): 232 to 266 s each on 16 vCPUs (AMD EPYC)."]}